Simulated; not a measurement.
{"formula": "WMo", "space_group": "Cmme", "property": "relaxed structure and formation energy", "method": {"name": "r²SCAN", "program": "dft", "known_error": "On alloys and other crystals with few anions or none in our tests, it missed measured formation enthalpies by 0.05 eV per atom and volumes by 1.5% on average. Its competing phases and elements may have used one too. Put on one zero, their energies agreed within 0.13 meV per atom in nine of ten, but about one magnetic run in fifty ended in another state."}, "notes": ["A learned potential took the relaxation's first steps, and DFT finished it. No distortion of lower symmetry was looked for, except any that an order of spins or orbitals brings, so the crystal may be unstable against one.", "The values with spin–orbit coupling rest on a further run, with no atom moved. All the others leave it out.", "The hull is built from a list of measured and predicted phases of these elements, in the same method. Most of those were relaxed by a learned potential and then loosely by DFT, which in a few left the potential's cell as it was.", "In our tests the cohesive energies of 22 transition metals missed by 0.4 eV per atom on average, and a compound carries its elements' errors in proportion.", "The states at the Fermi level are averaged over about 0.1 eV.", "The formation energy is relative to bcc W and bcc Mo."], "caution": "Some of these results are doubtful; see the notes after them.", "structure": {"cell": {"a": 3.16, "b": 4.47, "c": 8.936}, "sites": [["W", "4g", 0, 0.25, 0.1255], ["Mo", "4g", 0, 0.25, 0.6246]], "relaxed_in": "r²SCAN", "before_relaxation": {"source": "a calculated one from the Alexandria database", "space_group": "Cmme", "cell": {"a": 3.179, "b": 4.483, "c": 8.982}, "sites": [["W", "4g", 0, 0.25, 0.1257], ["Mo", "4g", 0, 0.25, 0.6244]]}}, "values": {"formation_energy_eV_per_atom": 0.002, "energy_above_hull_meV_per_atom": 10, "cohesive_energy_eV_per_atom": 6.8, "band_gap_eV": 0.0, "states_at_fermi_level_per_eV_per_atom": 0.46, "unenhanced_sommerfeld_coefficient_mJ_per_K2_per_mol_of_atoms": 1.08, "density_g_per_cm3": 14.72, "volume_Å3_per_atom": 15.78, "magnetic_order": "none", "formation_energy_with_spin_orbit_eV_per_atom": 0.008, "band_gap_with_spin_orbit_eV": 0.0, "states_at_fermi_level_with_spin_orbit_per_eV_per_atom": 0.44, "dimensions_of_bonding": 3, "is_polar": false, "nearest_neighbours_Å": {"Mo–Mo": 2.73, "W–Mo": 2.74}, "neighbours": {"W": "4 Mo (2 at 2.74 and 2 at 3.16 Å) and 10 W (6 at 2.74, 2 at 3.16 and 2 at 3.17 Å)", "Mo": "10 Mo (2 at 2.73, 4 at 2.74 and 4 at 3.16 Å) and 4 W (2 at 2.74 and 2 at 3.16 Å)"}, "lowest_mixture_of_other_formulas": [{"formula": "WMo3", "space_group": "Fm-3m", "share_of_atoms": 0.6, "formation_energy_eV_per_atom": -0.002, "structure_is_from": "OQMD"}, {"formula": "W7Mo", "space_group": "R-3m", "share_of_atoms": 0.4, "formation_energy_eV_per_atom": -0.003, "structure_is_from": "Alexandria"}], "energy_above_that_mixture_meV_per_atom": 5}, "notes_on_the_results": {"notes": ["The crystal lies 10 meV per atom above another structure of this formula, one from OQMD in space group Pm-3m. That structure has a formation energy of −0.008 eV per atom and 15.8 Å³ per atom, and is listed with 2 atoms in its primitive cell. On its own mesh of k-points, that structure's gap is zero in r²SCAN.", "No lower state came from starting with parallel spins."]}, "run_times": {"relaxation_and_ground_state": ["The learned potential PET-MAD, first guess at the structure, which DFT may not use (4 atoms): 18 s on 4 vCPUs (AMD EPYC).", "r²SCAN single point, 4 runs (4 atoms): from 5 s (484 k-points, light settings) to 12 s (144 k-points, spin-polarised) on 4 vCPUs (AMD EPYC), summing to 33 s.", "r²SCAN relaxation (4 atoms, 576 k-points, 6 steps): 9 s on 4 vCPUs (AMD EPYC).", "r²SCAN relaxation (4 atoms, 3,456 k-points, 6 steps): 17 s on 16 vCPUs (AMD EPYC).", "r²SCAN single point with band energies (4 atoms, 784 k-points, bands at 556 k-points): 13 s on 4 vCPUs (AMD EPYC).", "r²SCAN single point with density of states (4 atoms, 3,087 k-points): 9 s on 16 vCPUs (AMD EPYC).", "r²SCAN+SOC single point with density of states (4 atoms, 3,087 k-points): 25 s on 16 vCPUs (AMD EPYC).", "Together these used 18 vCPU-minutes."]}}